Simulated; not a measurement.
{"formula": "MnBPO4(OH)2", "space_group": "P3_221", "property": "electric field gradients and quadrupole couplings", "method": {"name": "r²SCAN+U (U = 1.7 eV on Mn)", "program": "dft", "known_error": "In our tests on 74 crystals, none a known magnet or with a U, 83 quadrupole couplings lay typically 10% from the measured ones, but small ones can be far off, and in four salts with nearly degenerate d orbitals Fe's Mössbauer splittings were mostly 1.6 to 3 times too large."}, "notes": ["The gradients are for atoms at rest. Vzz is the tensor's principal value of largest size. A coupling is the size of eQVzz/h, for the isotope's tabulated quadrupole moment Q (Stone, IAEA, INDC(NDS)-0833, 2021). A site's number counts its element's sites in the structure's order.", "The gradients are those of the magnetic state, whose order, uneven filling of the orbitals or slight distortion can give a site a gradient or an asymmetry that the structure's symmetry forbids. Where it makes a site's atoms differ, the largest is given. An NQR line leaves out the hyperfine field of that order, which would split it.", "Our tests had no ²H. Where water or a CH₃, NH₃ or NH₄ group turns, a measured coupling is an average, and can be far smaller.", "The remaining notes are on the crystal's structure and ground state.", "In our tests on oxides of divalent Mn or Ni, the gap in r²SCAN with a U was mostly too narrow, by up to 1.8 eV.", "r²SCAN+U can choose the wrong magnetic order, or give one to a crystal that really has none."], "caution": "Some of these results are doubtful; see the notes after them.", "values": {"sites": {"Mn1": {"Vzz_1e21_V_per_m2": -2.67, "asymmetry": 0.54, "isotope": "55Mn", "quadrupole_coupling_size_MHz": 21.3, "highest_NQR_line_MHz": 6.08}, "Mn2": {"Vzz_1e21_V_per_m2": 2.4, "asymmetry": 0.53, "isotope": "55Mn", "quadrupole_coupling_size_MHz": 19.2, "highest_NQR_line_MHz": 5.48}, "H1": {"Vzz_1e21_V_per_m2": 3.89, "asymmetry": 0.1, "isotope": "2H", "quadrupole_coupling_size_MHz": 0.269, "highest_NQR_line_MHz": 0.209}, "H2": {"Vzz_1e21_V_per_m2": 3.66, "asymmetry": 0.1, "isotope": "2H", "quadrupole_coupling_size_MHz": 0.253, "highest_NQR_line_MHz": 0.196}, "B": {"Vzz_1e21_V_per_m2": -0.35, "asymmetry": 0.83, "Vzz_axis": "at 19° to its shortest bond (to O)", "isotope": "11B", "quadrupole_coupling_size_MHz": 0.347, "highest_NQR_line_MHz": 0.192}, "P": {"Vzz_1e21_V_per_m2": -2.13, "asymmetry": 0.58}, "O1": {"Vzz_1e21_V_per_m2": 8.93, "asymmetry": 0.4, "isotope": "17O", "quadrupole_coupling_size_MHz": 5.53, "highest_NQR_line_MHz": 1.61}, "O2": {"Vzz_1e21_V_per_m2": 12.1, "asymmetry": 0.31, "isotope": "17O", "quadrupole_coupling_size_MHz": 7.49, "highest_NQR_line_MHz": 2.21}, "O3": {"Vzz_1e21_V_per_m2": 8.98, "asymmetry": 0.41, "isotope": "17O", "quadrupole_coupling_size_MHz": 5.56, "highest_NQR_line_MHz": 1.62}, "O4": {"Vzz_1e21_V_per_m2": 12.1, "asymmetry": 0.99, "isotope": "17O", "quadrupole_coupling_size_MHz": 7.51, "highest_NQR_line_MHz": 1.99}, "O5": {"Vzz_1e21_V_per_m2": -10.9, "asymmetry": 0.98, "isotope": "17O", "quadrupole_coupling_size_MHz": 6.74, "highest_NQR_line_MHz": 1.79}, "O6": {"Vzz_1e21_V_per_m2": 11.4, "asymmetry": 0.59, "isotope": "17O", "quadrupole_coupling_size_MHz": 7.06, "highest_NQR_line_MHz": 2.0}}}, "structure": {"cell": {"a": 7.559, "c": 12.937}, "sites": [["Mn", "3a", 0.123, 0, "2/3"], ["Mn", "3b", 0.2557, 0, "1/6"], ["H", "6c", 0.024, 0.6262, 0.733], ["H", "6c", 0.285, 0.5995, 0.9291], ["B", "6c", 0.2404, 0.5483, 0.4621], ["P", "6c", 0.0881, 0.3334, 0.0986], ["O", "6c", 0.0137, 0.2248, 0.6657], ["O", "6c", 0.0453, 0.4571, 0.5173], ["O", "6c", 0.0773, 0.8658, 0.5101], ["O", "6c", 0.1544, 0.7507, 0.7249], ["O", "6c", 0.2087, 0.5852, 0.8659], ["O", "6c", 0.2454, 0.7146, 0.3975]], "relaxed_in": "r²SCAN+U (U = 1.7 eV on Mn)", "starting_structure": "a measured one from the Crystallography Open Database"}, "ground_state": {"method": "r²SCAN+U", "program": "dft", "energy_above_hull_meV_per_atom": 0, "magnetic_order": "ferrimagnetic"}, "notes_on_the_results": {"notes": ["By Löwdin's projections, B's p orbital along the axis of Vzz holds 0.57 electrons, and the two across it 0.58 each on average. These counts move charge from anions to cations, so they compare only between sites with like neighbours, and to about 0.03 electron. In our tests an imbalance of under 0.2 electron followed the gradient poorly.", "Where the asymmetry is near 1, Vzz's sign and axis say little.", "The remaining notes are on the crystal's structure and ground state.", "Its opposed Mn moments are equal, as in an antiferromagnet, and it counts as ferrimagnetic only because no symmetry relates their sites."]}, "run_times": {"this_property": ["r²SCAN+U single point with electric field gradients (66 atoms, 72 k-points, spin-polarised): 50 s on 16 vCPUs (AMD EPYC).", "r²SCAN+U single point (66 atoms, 72 k-points, spin-polarised): 2.4 min on 16 vCPUs (Intel Xeon).", "Together these used 52 vCPU-minutes."]}}